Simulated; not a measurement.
{"formula": "TlEuMnS3", "space_group": "P2_1/m", "property": "Bader charges", "method": {"name": "r²SCAN, with Bader's analysis of the density", "program": "our DFT code", "known_error": "In our tests on over 100 crystals, our DFT code's and VASP's mean charges of an element differed by 0.01 e in the median, and by about 0.3 e at most, in perchlorates, where our DFT code's match a calculation with all the electrons."}, "notes": ["Sites are numbered by element in the order of the structure's list, and are given only where an element's atoms differ by 0.05 e or more.", "A Bader charge is not an oxidation state: in a salt it's usually smaller, and in an alloy it also counts how the atoms share the space.", "Our own script averages the atoms' charges, and gives any maximum of the density on a bond between two like atoms of a non-metal or metalloid to those atoms.", "Electrons between the atoms, as in an electride, count as an atom's unless the density has a maximum there.", "The values leave out spin–orbit coupling.", "The remaining notes are on the crystal's structure and ground state.", "r²SCAN can make the volume of a compound of divalent Eu 5% too small.", "r²SCAN can give a metal moments that are too large, or that the real one lacks, and can choose the wrong order."], "caution": "The crystal's structure or ground state is in some doubt; see the notes after the results.", "values": {"mean_charges_e": {"Tl": 0.62, "Eu": 1.65, "Mn": 1.25, "S": -1.17}, "charges_of_unlike_sites_e": {"S1": -1.21, "S2": -1.25, "S3": -1.05}, "mean_basin_volumes_Å3": {"Tl": 30.8, "Eu": 19.2, "Mn": 11.1, "S": 27.4}}, "structure": {"cell": {"a": 7.14, "b": 4.49, "c": 9.299, "beta": 105.96}, "sites": [["Tl", "2e", 0.1445, 0.25, 0.1647], ["Eu", "2e", 0.7269, 0.25, 0.4256], ["Mn", "2e", 0.3844, 0.25, 0.8606], ["S", "2e", 0.0685, 0.25, 0.6777], ["S", "2e", 0.5477, 0.25, 0.6661], ["S", "2e", 0.6605, 0.25, 0.0741]], "relaxed_in": "r²SCAN", "starting_structure": "a calculated one from the Open Quantum Materials Database"}, "ground_state": {"method": "r²SCAN", "program": "our DFT code", "energy_above_hull_meV_per_atom": 30, "magnetic_order": "antiferromagnetic"}, "notes_on_the_results": {"notes": ["The remaining notes are on the crystal's structure and ground state.", "r²SCAN puts europium's filled 4f states too high, which often closes a gap. In that functional the crystal's electrons nearly fill whole bands, so the real one may well be a semiconductor."]}, "run_times": {"this_property": ["Our DFT code, r²SCAN single point with Bader charges (12 atoms, 320 k-points, spin-polarised): 2.8 min on 16 vCPUs (Intel Xeon)."]}}